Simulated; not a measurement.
{"formula": "Ba4MgAg", "space_group": "P4/mmm", "property": "magnetic moments under pressure", "method": {"name": "r²SCAN, from cells of slightly less and more volume with the shape and atoms relaxed, at 0 K", "program": "dft", "known_error": "In our tests of r²SCAN on three strongly magnetic metals, the net moment's fall with pressure was within 12% of the measured one in two of them, but three times too small in YFe₂, and in 29 crystals whose d ln m/d ln V was 1 or more, another meta-GGA found no magnetic order in half, and typically differed by a factor of two in the rest."}, "notes": ["The remaining notes are on the crystal's structure and ground state.", "r²SCAN can give a metal moments that are too large, or that the real one lacks, and can choose the wrong order."], "caution": "The crystal's structure or ground state is in some doubt; see the notes after the results.", "structure": {"cell": {"a": 4.221, "c": 15.978}, "sites": [["Ba", "2g", 0, 0, 0.3788], ["Ba", "2h", 0.5, 0.5, 0.1411], ["Mg", "1a", 0, 0, 0], ["Ag", "1d", 0.5, 0.5, 0.5]], "relaxed_in": "r²SCAN", "starting_structure": "a calculated one from the Alexandria database"}, "values": {"log_moment_slope_with_log_volume": 1.47, "hydrostatic_bulk_modulus_GPa": 13.3}, "ground_state": {"method": "r²SCAN", "program": "dft", "energy_above_hull_meV_per_atom": 12, "magnetic_order": "ferromagnetic", "kind_of_order_is_decided_in_this_method": false}, "notes_on_the_results": {"notes": ["With 2% less and more volume (steps of 0.02 in ln V), and the shape and atoms relaxed, in the same magnetic order, the pressure changes by +0.28 and −0.26 GPa, which is a bulk modulus of 13.3 GPa. Each 1% of volume changes a by 0.33% and c by 0.34%.", "The integral of the spin density's size, which is 0.30 μB per atom, changes by −3.08% when squeezed and by +2.78% when stretched, so d ln m/d ln V is 1.47. The net moment changes by −0.047 and +0.043 μB per formula unit.", "The remaining notes are on the crystal's structure and ground state.", "The magnetic order is undecided, since no order with opposed spins was tried."]}, "run_times": {"this_property": ["r²SCAN relaxation in a fixed cell, 5 runs (6 atoms, 324 k-points, spin-polarised): from 18 s (1 step) to 34 s (3 steps) on 16 vCPUs (AMD EPYC), summing to 2.3 min."]}}